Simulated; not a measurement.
{"formula": "Na2Fe3Cl8", "space_group": "R-3", "property": "orbital make-up of the electronic states", "method": {"name": "r²SCAN+U (U = 2.5 eV on Fe), with Löwdin's projections of the states", "program": "our DFT code", "known_error": "In our tests on eleven compounds of Cr to Ni, VASP's U, which acts on other orbitals than our DFT code's, gave the d states 1 to 9 points more of the valence edge, in one made the lowest empty state another band's, and moved the d states' centre up by up to 0.4 eV and the anion's p down by up to 0.6 in the five where those were compared, while another choice of orbitals often changes a share by 10 to 60% of itself."}, "notes": ["Our DFT code projects the states on free atoms' orbitals, made orthogonal by Löwdin's method, and our own script averages over energy, so counts and shares are approximate.", "A shell's centre is the mean energy of the middle 80% of its filled states, over all its element's atoms, and its marks are the means around their 10% and 90% points. Its count includes its share of the bonds, so a formally empty shell has one too.", "Energies are from the valence-band top, and states are counted down to −12 eV, or −17 for Cl 3p. A shell may have gaps between its marks, so its centre is a mean and needn't be a level. Weight in a distant band can pull a mark far out, and the centre too.", "The U lowers the filled states of the shell that it acts on and raises the empty ones, so these figures depend on its size.", "The shares of the highest filled and the lowest empty state are means over any states that are degenerate with them. Those within 0.3 eV can differ, since a flatter band nearby can outweigh that state.", "The rest of the states lies in shells that aren't named, such as most elements' outer s, or in no orbital, as between the atoms. Most metals' empty p shells aren't projected on, so their neighbours' counts and shares take in part of that weight.", "The remaining notes are on the crystal's structure and ground state.", "In our tests on five chlorides and bromides, the gap in r²SCAN with a U was up to 1.5 eV too narrow.", "r²SCAN+U can choose the wrong magnetic order, or give one to a crystal that really has none.", "With a U, an order of the d orbitals can distort a crystal far more than it really does."], "caution": "The crystal's structure or ground state is in some doubt; see the notes after the results.", "structure": {"cell": {"a": 7.317, "c": 19.52}, "sites": [["Na", "6c", 0, 0, 0.3411], ["Fe", "9d", 0.5, 0, 0.5], ["Cl", "6c", 0, 0, 0.096], ["Cl", "18f", 0.0158, 0.5004, 0.905]], "relaxed_in": "r²SCAN+U (U = 2.5 eV on Fe)", "starting_structure": "a calculated one, made by putting other elements into a structure from the Materials Project or the Crystallography Open Database and relaxing it with the learned potential PET-OMat"}, "values": {"filled_shells": {"Fe 3d": {"electrons_per_atom": 6.2, "centre_eV": -3.38, "lower_mark_eV": -5.2, "upper_mark_eV": -0.2}, "Cl 3p": {"electrons_per_atom": 5.7, "centre_eV": -2.52, "lower_mark_eV": -4.3, "upper_mark_eV": -1.1}}, "shares_within_0.3_eV_of_the_valence_band_top_percent": {"Fe 3d": 89, "Cl 3p": 10, "the rest": 1}, "shares_within_0.3_eV_of_the_conduction_band_bottom_percent": {"Fe 3d": 94, "Cl 3p": 3, "the rest": 3}, "shares_of_the_highest_filled_state_percent": {"Fe 3d": 87, "Cl 3p": 12, "the rest": 1}, "shares_of_the_lowest_empty_state_percent": {"Fe 3d": 94, "Cl 3p": 2, "the rest": 5}}, "ground_state": {"method": "r²SCAN+U", "program": "our DFT code", "energy_above_hull_meV_per_atom": 0, "magnetic_order": "antiferromagnetic", "kind_of_order_is_decided_in_this_method": false}, "notes_on_the_results": {"notes": ["The remaining notes are on the crystal's structure and ground state.", "The crystal's relaxation began in space group R-3m with 13 atoms in the primitive cell, and didn't keep that symmetry.", "The magnetic order is undecided, since the lowest states are too close to rank with confidence.", "The electrons with a U may settle in several states, and this is the lowest that a search found in this cell."]}, "run_times": {"this_property": ["Our DFT code, r²SCAN+U single point with density of states (26 atoms, 4×4×4 k-mesh, 9×9×9 k-mesh for the density of states, spin-polarised): 3.1 min on 16 vCPUs (Intel Xeon)."]}}